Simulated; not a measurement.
{"formula": "MgGa2TeSe3", "space_group": "P1", "property": "surface energy and band edges", "of": {"face": "(0 0 1)", "terminations": ["Te, with Se at 0.10 Å beneath it as cut", "Ga, with 2 Se at 1.23 Å beneath it as cut"]}, "method": {"name": "r²SCAN+rVV10 on a slab", "program": "dft"}, "notes": ["The cut breaks 2.9 Ga–Se (2.42 Å) and 2.9 Ga–Te (2.60 Å) bonds per nm², for the two new faces together.", "The slab's two sides differ, so its energy and stress are their means, and any pair of numbers is in the order of the terminations.", "The slab is bare and stoichiometric. A learned potential (PET-OMat) chose its cut.", "The values leave out spin–orbit coupling.", "The remaining notes are on the crystal's structure and ground state.", "The gap in r²SCAN+rVV10 is typically 20 to 30% too narrow, by our tests.", "With spin–orbit coupling a gap in r²SCAN+rVV10 is usually too narrow, so it needn't be nearer the real one than the gap without."], "caution": "Some of these results are doubtful; see the notes after them.", "structure": {"cell": {"a": 5.793, "b": 5.902, "c": 6.788, "alpha": 114.2, "beta": 114.46, "gamma": 91.08}, "sites": [["Mg", "1a", 0, 0, 0], ["Ga", "1a", 0.2162, 0.741, 0.4792], ["Ga", "1a", 0.4719, 0.5121, 0.9875], ["Te", "1a", 0.5948, 0.1405, 0.7038], ["Se", "1a", 0.0963, 0.6036, 0.7213], ["Se", "1a", 0.3761, 0.402, 0.2564], ["Se", "1a", 0.8447, 0.8723, 0.2533]], "relaxed_in": "r²SCAN+rVV10", "starting_structure": "a calculated one from the Open Quantum Materials Database", "slab": {"atoms": 56, "thickness_A": 22.0, "surface_cell": {"a": 8.19, "b": 8.35, "gamma": 88.9}}}, "values": {"mean_surface_energy_J_per_m2": null, "ionisation_energy_eV": null, "electron_affinity_eV": null}, "ground_state": {"method": "r²SCAN+rVV10", "program": "dft", "energy_above_hull_meV_per_atom": 23, "magnetic_order": "none"}, "notes_on_the_results": {"notes": ["As cut, the slab has an electric field inside, from a polar cut or from charge that passes between its sides, and it wasn't relaxed. Another termination of this face needn't have one. Such a field tilts a slab's levels, and makes its energy depend on its thickness. So its figures are unreliable, and none is given as a value."], "on_the_method": {"known_error": "None applies, since it gives no value."}}, "run_times": {"this_property": ["The learned potential PET-OMat, first guess at the structure, which DFT may not use (7 atoms): 9 s on 4 vCPUs (AMD EPYC).", "The learned potential PET-OMat, screening and relaxations of candidate slabs, 6 runs (at most 128 atoms): from 42 s (1 face) to 2.6 min (12 faces) on 16 vCPUs, summing to 8.6 min.", "r²SCAN+rVV10 single point, 40 runs: from 8 s (14 atoms, 40 k-points) to 6.3 min (56 atoms, 50 k-points, cell with vacuum) on 16 vCPUs, summing to 63 min.", "r²SCAN+rVV10 single point, 5 runs (7 atoms): from 15 s to 16 s (both of those: 60 k-points) on 4 vCPUs (Intel Xeon), summing to 76 s.", "r²SCAN+rVV10 relaxation in a fixed cell, 5 runs (cell with vacuum): from 37 s (42 atoms, 6 k-points, 8 steps) to 17 min (56 atoms, 28 k-points, 20 steps) on 16 vCPUs, summing to 28 min.", "r²SCAN+rVV10 single point with band energies (56 atoms, 15 k-points, bands at 22 k-points, cell with vacuum): 3.1 min on 16 vCPUs (Intel Xeon).", "r²SCAN+rVV10 single point with band energies, 2 runs (7 atoms, bands at 1 k-point): 11 s (45 k-points) and 18 s (4×4×4 k-mesh) on 4 vCPUs (Intel Xeon).", "HSE06 single point with band energies (7 atoms, 4×4×4 k-mesh, bands at 1 k-point): 34 s on 16 vCPUs (AMD EPYC).", "HSE06 single point, 2 runs (42 atoms, cell with vacuum): 93 s (6 k-points) and 12 min (8 k-points) on 16 vCPUs.", "Together these used 31 vCPU-hours.", "These runs were for 12 cuts of its faces together."]}}